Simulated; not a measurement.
{"formula": "Ba4B11O20F", "space_group": "Cmc2_1", "property": "relaxed structure and ground state", "method": {"name": "r²SCAN", "program": "VASP 6.6.1", "in_general": "The crystal is relaxed with density functional theory in VASP, a plane-wave PAW code, using r²SCAN, a meta-GGA functional, with spin. DFT starts from a learned potential's guess (PET-MAD or PET-OMat) where that lies near the starting structure, and from the starting structure too where the guess goes far. A few collinear magnetic orders are tried wherever a moment survives, and the relaxation keeps the starting symmetry unless such an order lowers it. All this is at 0 K, for perfectly ordered crystals, without zero-point energy, spin–orbit coupling, a Hubbard U or long-range dispersion forces. VASP gives the energies, forces and stresses, and our own optimiser moves the atoms and the cell, with the stress corrected for the finite cutoff."}, "values": {"volume_Å3_per_atom": 12.14, "density_g_per_cm3": 3.83, "formation_energy_eV_per_atom": -2.894, "cohesive_energy_eV_per_atom": 6.58, "band_gap_eV": 5.58, "least_direct_gap_eV": 5.58, "magnetic_order": "none"}, "structure": {"cell": {"a": 18.843, "b": 10.728, "c": 8.652}, "sites": [["Ba", "4a", 0, 0.0846, 0], ["Ba", "4a", 0, 0.3283, 0.3689], ["Ba", "8b", 0.1726, 0.2519, 0.7038], ["B", "4a", 0, 0.3282, 0.7796], ["B", "8b", 0.0652, 0.4168, 0.0114], ["B", "8b", 0.148, 0.2535, 0.1029], ["B", "8b", 0.1628, 0.0993, 0.3138], ["B", "8b", 0.1799, 0.032, 0.0488], ["B", "8b", 0.1899, 0.4672, 0.0294], ["O", "4a", 0, 0.2423, 0.6668], ["O", "4a", 0, 0.4762, 0.0548], ["O", "8b", 0.0629, 0.3694, 0.8481], ["O", "8b", 0.08, 0.3127, 0.1142], ["O", "8b", 0.1224, 0.4877, 0.5194], ["O", "8b", 0.1426, 0.1434, 0.0024], ["O", "8b", 0.1536, 0.0795, 0.4682], ["O", "8b", 0.1652, 0.0014, 0.2135], ["O", "8b", 0.1714, 0.2184, 0.2615], ["O", "8b", 0.2029, 0.341, 0.039], ["O", "8b", 0.2433, 0.447, 0.5288], ["F", "4a", 0, 0.0887, 0.2959]], "relaxed_in": "r²SCAN", "starting_structure": "a measured one from the Crystallography Open Database", "before_relaxation": {"space_group": "Cmc2_1", "cell": {"a": 18.811, "b": 10.715, "c": 8.603}, "sites": [["Ba", "4a", 0, 0.0865, 0], ["Ba", "4a", 0, 0.3266, 0.3717], ["Ba", "8b", 0.1743, 0.2508, 0.7132], ["B", "4a", 0, 0.3301, 0.7835], ["B", "8b", 0.0645, 0.4166, 0.0134], ["B", "8b", 0.1469, 0.2542, 0.1118], ["B", "8b", 0.1617, 0.0993, 0.3238], ["B", "8b", 0.1805, 0.0322, 0.059], ["B", "8b", 0.1903, 0.4664, 0.0361], ["O", "4a", 0, 0.2413, 0.6697], ["O", "4a", 0, 0.4785, 0.0554], ["O", "8b", 0.0621, 0.3686, 0.8509], ["O", "8b", 0.079, 0.3133, 0.1162], ["O", "8b", 0.1223, 0.4896, 0.5211], ["O", "8b", 0.143, 0.1431, 0.0106], ["O", "8b", 0.1534, 0.0794, 0.4788], ["O", "8b", 0.1665, 0.0025, 0.2238], ["O", "8b", 0.168, 0.2201, 0.2725], ["O", "8b", 0.2033, 0.3413, 0.0495], ["O", "8b", 0.2431, 0.4474, 0.5357], ["F", "4a", 0, 0.0881, 0.2976]]}}, "measured": ["Measured at an unlisted temperature: a = 18.811 Å, b = 10.715 Å and c = 8.603 Å (Wu et al., Journal of the American Chemical Society, 2013; COD 4119492). The relaxed volume is 0.9% larger. In the measured cell, the relaxed fractional coordinates put every atom within 0.08 Å of its measured place."], "notes_on_the_results": {"notes": ["Relaxed Ba₄B₁₁O₂₀F: space group Cmc2_1, 72 atoms in the primitive cell, 12.14 Å³ per atom, 3.83 g/cm³", "Neighbours: Ba1 has 2 F at 2.56 Å and 7 O at 2.76 to 3.40 Å [2 more O at 3.53 Å]. Ba2 has 7 O (4 at 2.64 to 2.74 and 3 at 3.15 Å) and 1 F at 2.65 Å [2 more O at 3.46 Å]. Ba3 has 10 O at 2.72 to 3.27 Å [3 more O at 3.84 to 3.94 Å]. B1, B4 and B6 have 3 O at 1.34 to 1.40 Å. B2, B3 and B5 have 4 O at 1.43 to 1.50 Å. O1 has 1 B at 1.34 Å and 4 Ba (1 at 2.74, 2 at 3.27 and 1 at 3.34 Å). O2 and O4 have 2 B at 1.43 to 1.45 Å (118° apart) and 2 Ba (1 at 2.64 to 2.67 and 1 at 3.04 to 3.15 Å). O3, O7, O8, O9 and O11 have 2 B at 1.36 to 1.50 Å (116 to 128° apart) and 1 Ba at 2.72 to 3.00 Å. O5 and O10 have 2 B at 1.36 to 1.50 Å (116 to 121° apart) and 2 Ba at 2.92 to 3.15 Å. O6 has 2 B at 1.44 and 1.47 Å (118° apart) and 2 Ba at 2.76 and 2.89 Å. F has 3 Ba (2 at 2.56 and 1 at 2.65 Å). The shortest Ba–B distance is 3.23 Å.", "DFT ends in this structure both from the starting structure and from a learned potential's guess.", "Formation energy: −2.894 eV per atom, from bcc Ba (space group Im-3m), α-rhombohedral B (space group R-3m), O₂ molecules and F₂ molecules.", "Magnetism: no moments survive from a start with parallel spins.", "Band gap (r²SCAN): 5.58 eV, direct, at Γ. The valence bands are as high at a point near k = (0, 0, 0.25), to within 0.01 eV. Here k is in the reciprocal axes of the conventional cell."]}, "run_times": {"this_calculation": ["The learned potential PET-MAD, first guess at the structure, which DFT may not use (72 atoms): 32 s on 4 vCPUs (AMD EPYC).", "VASP, r²SCAN single point, 3 runs (72 atoms): from 12 min (9 k-points, spin-polarised, light settings) to 23 min (36 k-points) on 16 vCPUs, summing to 49 min.", "The learned potential PET-OMat, finite-difference Hessian to precondition DFT's relaxation, 2 runs (72 atoms): 31 to 34 s each on 4 vCPUs (Intel Xeon).", "VASP, r²SCAN relaxation, 2 runs (72 atoms): 24 min (6 k-points, 5 steps) and 42 min (9 k-points, 6 steps) on 16 vCPUs.", "VASP, r²SCAN single point with band energies (72 atoms, 16 k-points, bands at 51 k-points): 69 min on 16 vCPUs (AMD EPYC).", "Together these used 49 vCPU-hours."]}}